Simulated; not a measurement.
{"formula": "Cu3P2Se8", "space_group": "P-3m1", "property": "Bader charges", "method": {"name": "r²SCAN+rVV10, with Bader's analysis of the density", "program": "our DFT code", "known_error": "In our tests on over 100 crystals, our DFT code's and VASP's mean charges of an element differed by 0.01 e in the median, and by about 0.3 e at most, in perchlorates, where our DFT code's match a calculation with all the electrons."}, "notes": ["Sites are numbered by element in the order of the structure's list, and are given only where an element's atoms differ by 0.05 e or more.", "A Bader charge is not an oxidation state: in a salt it's usually smaller, and in an alloy it also counts how the atoms share the space.", "Our own script averages the atoms' charges, and gives any maximum of the density on a bond between two like atoms of a non-metal or metalloid to those atoms.", "The remaining notes are on the crystal's structure and ground state.", "r²SCAN+rVV10 can choose the wrong magnetic order, or give one to a crystal that really has none."], "caution": "The crystal's structure or ground state is in some doubt; see the notes after the results.", "values": {"mean_charges_e": {"Cu": 0.6, "P": 0.56, "Se": -0.36}, "charges_of_unlike_sites_e": {"Se1": -0.42, "Se2": -0.35}, "mean_basin_volumes_Å3": {"Cu": 12.2, "P": 15.1, "Se": 30.5}}, "structure": {"cell": {"a": 7.606, "c": 6.227}, "sites": [["Cu", "3e", 0.5, 0, 0], ["P", "2d", "1/3", "2/3", 0.3742], ["Se", "2d", "1/3", "2/3", 0.7157], ["Se", "6i", 0.1813, 0.8187, 0.2126]], "relaxed_in": "r²SCAN+rVV10", "starting_structure": "a calculated one from the Open Quantum Materials Database"}, "ground_state": {"method": "r²SCAN+rVV10", "program": "our DFT code", "energy_above_hull_meV_per_atom": 71, "magnetic_order": "antiferromagnetic"}, "notes_on_the_results": {"notes": ["The remaining notes are on the crystal's structure and ground state.", "The crystal's relaxation moved far from the starting structure.", "The crystal's strongest bonds, judged by their lengths, formed layers before its relaxation, and now form a three-dimensional network.", "Calculated moments can open a gap as narrow as this crystal's in one that is really a metal, as r²SCAN's do in TaSe₂, though a real gap may also be wider."]}, "run_times": {"this_property": ["Our DFT code, r²SCAN+rVV10 single point with Bader charges (26 atoms, 192 k-points, spin-polarised): 15 min on 16 vCPUs (Intel Xeon)."]}}